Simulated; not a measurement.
{"formula": "LaNi5", "space_group": "P6/mmm", "property": "the elastic constants, and the bulk, shear and Young's moduli", "method": {"name": "small strains, starting from the crystal as relaxed in r²SCAN+rVV10", "program": "our DFT code", "run_in": "r²SCAN+rVV10", "as_run": ["Our DFT code strained the relaxed crystal, in r²SCAN+rVV10."], "in_general": "The cell is strained slightly along each independent direction, its atoms are relaxed, and the elastic constants are read from the stresses, in the ground state's own method and magnetic order. The moduli are Hill's means for a dense polycrystal at 0 K. They say how a perfect crystal gives at first, and nothing of when it yields or breaks. Our DFT code, VASP or ABINIT gives the forces and stresses, and our own scripts fit the constants to them. Outside our DFT code they also relax the atoms, and they correct VASP's stress for its cutoff."}, "notes": ["Our DFT code strained the relaxed crystal, in r²SCAN+rVV10."], "values": {"bulk_modulus_in_GPa": 152, "shear_modulus_in_GPa": 65, "Young's_modulus_in_GPa": 171}, "structure": {"cell": {"a": 4.939, "c": 3.924}, "sites": [["La", "1a", 0, 0, 0], ["Ni", "2c", "1/3", "2/3", 0], ["Ni", "3g", 0.5, 0, 0.5]], "relaxed_in": "r²SCAN+rVV10", "starting_structure": "a measured one from the Crystallography Open Database"}, "notes_on_the_results": {"notes": ["Elastic constants in GPa (atoms relaxed under strains of about 2%, x along a and y in the plane of a and b): C₁₁ = 224, C₁₂ = 118, C₁₃ = 100, C₃₃ = 292, C₄₄ = 69.1.", "A polycrystal, by Hill's mean: bulk modulus 152 GPa, shear modulus 65.1 GPa, Young's modulus 171 GPa, Poisson's ratio 0.31."]}, "run_times": {"this_calculation": ["Our DFT code, r²SCAN+rVV10 relaxation in a fixed cell for the elastic constants, 5 runs (6 atoms, 3,332 k-points, spin-polarised): from 35 s (1 step) to 7.6 min (3 steps) on 16 vCPUs, summing to 16 min."]}}